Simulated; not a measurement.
{"formula": "Cu2ZnSnSe4", "space_group": "I-42m", "property": "electron–phonon coupling and superconductivity", "method": {"name": "An attempt at harmonic phonons and their coupling to the electrons by linear response in r²SCAN, without spin–orbit coupling", "program": "dft", "known_error": "In our tests, several metals that have been made had an imaginary phonon in PBEsol, and of the 48 that didn't, three had one in r²SCAN."}, "notes": ["The remaining notes are on the crystal's structure and ground state.", "r²SCAN puts Cu's and Ag's filled d levels too high, so such a compound's gap is typically 0.6 to 1.1 eV too narrow, and can close."], "values": {"electron_phonon_coupling_lambda": null, "superconducting_temperature_K": null}, "structure": {"cell": {"a": 5.69, "c": 11.417}, "sites": [["Cu", "4d", 0, 0.5, 0.25], ["Zn", "2a", 0, 0, 0], ["Sn", "2b", 0, 0, 0.5], ["Se", "8i", 0.2411, 0.2411, 0.1342]], "relaxed_in": "r²SCAN", "starting_structure": "a calculated one from the Materials Project"}, "ground_state": {"method": "r²SCAN", "program": "dft", "energy_above_hull_meV_per_atom": 9, "magnetic_order": "none"}, "notes_on_the_results": {"notes": ["No value is given. Its phonons are real at the calculated wavevectors but come out imaginary between them, as they do in a crystal that is nearly unstable, or on a mesh that is too coarse. One such is 1.5i meV, at q = (0.08, 0, 0) in the reciprocal axes of the cell that is given, which may be a real instability or the interpolation's fault. There were 2 runs, in which the phonons' mesh, the k-points and the Fermi surface's mesh stood for supercells of the following widths. At 11, 34 and 91 Å, some phonons came out imaginary between the calculated wavevectors. At 16, 32 and 97 Å, the run couldn't be completed."]}, "run_times": {"this_property": ["r²SCAN single point, 2 runs (8 atoms): 10 s (75 k-points) and 32 s (432 k-points) on 4 vCPUs (AMD EPYC).", "r²SCAN relaxation (8 atoms, 200 k-points, 2 steps): 24 s on 4 vCPUs (AMD EPYC).", "r²SCAN DFPT electron–phonon coupling with its ground state, Boltzmann resistivity and Eliashberg equations, stopped early after an imaginary phonon (8 atoms, 243 k-points, 9-point q-mesh): 40 min on 60 vCPUs (AMD EPYC).", "r²SCAN DFPT electron–phonon coupling with its ground state, Boltzmann resistivity and Eliashberg equations, stopped by an error (8 atoms, 128 k-points, 16-point q-mesh): 93 min on 60 vCPUs (Intel Xeon).", "Together these used 132 vCPU-hours."]}}